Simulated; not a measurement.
{"formula": "Ca2PtP2", "space_group": "C2/m", "property": "relaxed structure and formation energy", "method": {"name": "r²SCAN", "program": "dft", "known_error": "On compounds other than oxides and halides in our tests, it missed measured formation enthalpies by 0.06 eV per atom and volumes by 1.6% on average. Its competing phases and elements may have used any of our builds. Put on one zero, their energies agreed within 0.13 meV per atom in nine of ten, but about one magnetic run in fifty ended in another state."}, "notes": ["A learned potential took the relaxation's first steps, and DFT finished it. No distortion of lower symmetry was looked for, except any that an order of spins or orbitals brings, so the crystal may be unstable against one.", "The values with spin–orbit coupling rest on a further run, with no atom moved. All the others leave it out.", "The hull is built from a list of measured and predicted phases of these elements, in the same method. Most of those were relaxed by a learned potential and then loosely by DFT, which in a few left the potential's cell as it was.", "In our tests the cohesive energies of 22 transition metals missed by 0.4 eV per atom on average, and a compound carries its elements' errors in proportion.", "The states at the Fermi level are averaged over about 0.1 eV.", "A label such as Ca1 counts that element's sites, in the structure's order.", "The formation energy is relative to fcc Ca, fcc Pt and black P (measured enthalpies usually start from red P or else from white P, which lies higher).", "Our list of phases has no other structure of this formula, so none was compared."], "structure": {"cell": {"a": 10.911, "b": 3.994, "c": 10.345, "beta": 110.56}, "sites": [["Ca", "4i", 0.0888, 0, 0.4041], ["Ca", "4i", 0.2999, 0, 0.8511], ["Pt", "4i", 0.4275, 0, 0.1777], ["P", "4i", 0.0393, 0, 0.9152], ["P", "4i", 0.3399, 0, 0.3588]], "relaxed_in": "r²SCAN", "before_relaxation": {"source": "a calculated one from the Alexandria database", "space_group": "C2/m", "cell": {"a": 10.998, "b": 3.995, "c": 10.388, "beta": 110.56}, "sites": [["Ca", "4i", 0.0899, 0, 0.4041], ["Ca", "4i", 0.3008, 0, 0.8513], ["Pt", "4i", 0.4274, 0, 0.1806], ["P", "4i", 0.042, 0, 0.9174], ["P", "4i", 0.3396, 0, 0.3601]]}}, "values": {"formation_energy_eV_per_atom": -1.23, "energy_above_hull_meV_per_atom": 57, "cohesive_energy_eV_per_atom": 4.55, "band_gap_eV": 0.0, "states_at_fermi_level_per_eV_per_atom": 0.27, "unenhanced_sommerfeld_coefficient_mJ_per_K2_per_mol_of_atoms": 0.63, "density_g_per_cm3": 5.31, "volume_Å3_per_atom": 21.1, "magnetic_order": "none", "formation_energy_with_spin_orbit_eV_per_atom": -1.222, "band_gap_with_spin_orbit_eV": 0.0, "states_at_fermi_level_with_spin_orbit_per_eV_per_atom": 0.26, "dimensions_of_bonding": 3, "is_polar": false, "nearest_neighbours_Å": {"P–P": 2.21, "Pt–P": 2.3, "Ca–P": 2.94}, "neighbours": {"Ca1": "6 P at 2.94 to 3.27 Å, 2 Pt at 3.11 Å and 1 Ca at 3.22 Å [CaP₆ trigonal prism]", "Ca2": "7 P at 2.95 to 3.17 Å and 4 Pt (1 at 3.09, 2 at 3.12 and 1 at 3.17 Å)", "Pt": "3 P (2 at 2.30 and 1 at 2.38 Å) [PtP₃ trigonal plane]", "P1": "1 P at 2.21 Å, 2 Pt at 2.30 Å and 6 Ca at 3.10 to 3.17 Å", "P2": "1 Pt at 2.38 Å and 7 Ca at 2.94 to 3.27 Å"}, "shortest_distances_of_other_pairs_Å": {"Pt–Pt": 3.99}, "lowest_mixture_of_other_formulas": [{"formula": "CaPtP", "space_group": "Pmc2_1", "share_of_atoms": 0.6, "formation_energy_eV_per_atom": -1.29, "structure_is_from": "the Materials Project"}, {"formula": "CaP", "space_group": "P-62m", "share_of_atoms": 0.4, "formation_energy_eV_per_atom": -1.283, "structure_is_from": "the Materials Project"}], "energy_above_that_mixture_meV_per_atom": 57}, "notes_on_the_results": {"notes": ["Through its 6 P, Ca1 shares faces with 2 Ca, edges with 9 Ca and 2 Pt, and corners with 10 Ca (Ca–P–Ca 135 to 163°) and 3 Pt. Through its 7 P, Ca2 shares faces with 4 Ca, edges with 7 Ca and 4 Pt, and corners with 10 Ca and 4 Pt. Through its 3 P, Pt shares edges with 6 Ca, and corners with 7 Ca and 2 Pt (Pt–P–Pt 121°).", "No lower state came from starting with parallel or opposed spins.", "Its electrons could fill whole bands, but these overlap the next by at least 1.37 eV."]}, "run_times": {"relaxation_and_ground_state": ["The learned potential PET-MAD, first guess at the structure, which DFT may not use (10 atoms): 17 s on 4 vCPUs (AMD EPYC).", "r²SCAN single point, 4 runs (10 atoms): from 12 s (162 k-points, light settings) to 15 s (48 k-points, spin-polarised) on 4 vCPUs (AMD EPYC), summing to 54 s.", "r²SCAN single point, 8 runs: from 9 s (10 atoms, 180 k-points, spin-polarised, light settings) to 20 s (20 atoms, 96 k-points, spin-polarised, light settings) on 16 vCPUs (AMD EPYC), summing to 1.7 min.", "r²SCAN relaxation, 2 runs (10 atoms, 6 steps): 13 s (180 k-points) and 25 s (432 k-points) on 16 vCPUs (AMD EPYC).", "r²SCAN single point with band energies (10 atoms, 240 k-points, bands at 315 k-points): 20 s on 16 vCPUs (AMD EPYC).", "r²SCAN single point with density of states (10 atoms, 120 k-points, 960-point k-mesh for the density of states): 11 s on 16 vCPUs (AMD EPYC).", "r²SCAN+SOC single point with density of states (10 atoms, 120 k-points, 960-point k-mesh for the density of states): 42 s on 16 vCPUs (AMD EPYC).", "Together these used 62 vCPU-minutes."]}}